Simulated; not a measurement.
{"formula": "Sr2BiScO6", "space_group": "P2_1/c", "property": "point defect", "of": {"defect": "W on Bi's site"}, "method": {"name": "HSE06 supercell at one k-point, with the atoms held where r²SCAN left them after a search in PBEsol, and corrected for its size", "program": "VASP 6.6.1, with our DFT code for the band gap and the permittivities, and pydefect 0.10.1 for the correction", "known_error": "Twenty donors' levels were 0.13 eV from measured ones on average, but the eight deeper than 0.1 eV were 0.3 off and the worst 1.2."}, "notes": ["Charges from +1 to −1 were calculated, in a supercell of 80 atoms whose images lie 11.6 Å apart. There, at one mean-value k-point, away from Γ, VASP relaxed seven defect structures with PBEsol, and then, with r²SCAN, the best at each charge that the defect held. A relaxation stops, often at its first step in the second functional, once it is predicted to gain under 4 meV more in the first or 8 meV in the second, and that gain is counted. One that runs out of steps may have up to 50 meV left. The size correction (after Kumagai and Oba) uses a static permittivity of 19 to 22 by axis.", "Where W has a partly filled d or f shell, its levels are less sure, since its structures and spins are r²SCAN's, and a hybrid too can misplace such a shell.", "Only the nearest neighbours are listed, so longer bonds may be left out.", "In such a compound of Bi, HSE06's gap may be too wide as well as too narrow, and the levels' depths err with it.", "The remaining notes are on the crystal's structure and ground state.", "The gap in r²SCAN is typically 20 to 30% too narrow, by our tests."], "caution": "Some of these results are doubtful; see the notes after them.", "values": {"host_band_gap_eV": 3.71, "stable_charges": null, "transition_levels": [{"charges": "+1/-1", "above_valence_band_eV": null, "below_conduction_band_eV": null}]}, "structure": {"cell": {"a": 5.784, "b": 5.827, "c": 10.031, "beta": 125.2}, "sites": [["Sr", "4e", 0.2572, 0.0334, 0.7501], ["Bi", "2a", 0, 0, 0], ["Sc", "2d", 0.5, 0, 0.5], ["O", "4e", 0.1758, 0.0187, 0.2499], ["O", "4e", 0.2512, 0.7135, 0.0391], ["O", "4e", 0.3257, 0.2134, 0.0391]], "relaxed_in": "r²SCAN", "starting_structure": "a calculated one from the Alexandria database"}, "ground_state": {"method": "r²SCAN", "program": "our DFT code", "energy_above_hull_meV_per_atom": 0, "magnetic_order": "none"}, "notes_on_the_results": {"notes": ["VASP then ran HSE06 on two of the defect's structures and on the perfect cell, with the atoms held. Those are the states that were stable in r²SCAN or might become so, and the hybrid hasn't tested any other charge. The valence-band top is the perfect cell's highest level, moved by r²SCAN's step from its k-point to the true top, and the gap of 3.7 eV is HSE06's by our DFT code. These values leave out spin–orbit coupling, which widens the ground state's gap by 0.04 eV.", "The study in r²SCAN has these doubts. At a charge of −1, but for the move of the conduction-band bottom to HSE06's, electrons are bound hardly more deeply than in the perfect crystal, if at all, and may lie on the host. So that charge isn't counted. Whether a charge more negative than 0 is stable isn't known, since that turns on an energy that this method can't give. The hybrid ran only on its structures, so a level beside a charge of −1 isn't settled here either.", "As the Fermi level rises through the gap, the defect's charge seems to go from +1 to −1. (+1/−1) isn't settled: at a charge of 0, the search for a trapped electron found only one that has at most a quarter of its orbital on any one atom, and whose depth this method can't give. Such a carrier can still be a small polaron that one atom shares with its neighbours. By r²SCAN or r²SCAN+rVV10, with the self-interaction taken out, most that we examined had over two thirds of their orbital on seven atoms. Whatever that state's energy, the charges +1 and −1 cross 3.09 eV above the valence-band top and 0.61 eV below the conduction-band bottom, so the donor level is at least that deep. The charge of −1 may not be stable at all, since the state at a charge of 0 may lie lower.", "Counting from the valence-band top, the study from r²SCAN's energies, in the same gap, has (+1/−1) unsettled at 3.12 eV. Not all of that study's levels are settled.", "At a charge of +1, it has 6 O at 1.94 Å, where Bi had 6 O at 2.10 Å. At a charge of −1, it has 6 O at 1.94 Å, where Bi had 6 O at 2.10 Å."]}, "run_times": {"this_property": ["Our DFT code, r²SCAN single point (20 atoms, 36 k-points): 10 s on 4 vCPUs (Intel Xeon).", "Our DFT code, HSE06 single point with band energies (20 atoms, 36 k-points, bands at 5 k-points): 91 s on 16 vCPUs (Intel Xeon).", "Our DFT code, r²SCAN single point with band energies (20 atoms, 64 k-points, bands at 4 k-points): 52 s on 4 vCPUs (Intel Xeon).", "Our DFT code, r²SCAN DFPT Γ-point phonons, permittivity and Born charges with their ground state (20 atoms, 60 k-points, 144-point k-mesh for the field's response in a reduced basis): 12 min on 16 vCPUs (Intel Xeon).", "pydefect, finite-size charge corrections, 13 runs: 2 to 3 s each on 4 vCPUs (AMD EPYC), summing to 32 s.", "Its runs, timed or not, include those on the perfect crystal, and the semilocal search for the defect's structures."]}}